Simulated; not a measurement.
{"formula": "La3ZnAlS7", "space_group": "P6_3", "property": "point defect", "of": {"defect": "Cr on Zn's site"}, "method": {"name": "HSE06 supercell at one k-point, with the atoms held where r²SCAN left them after a search in PBEsol, and corrected for its size", "program": "VASP 6.6.1, with our DFT code for the band gap and the permittivities, and pydefect 0.10.1 for the correction", "known_error": "Twelve levels of V to Ni in five semiconductors, none an oxide or halide, lay 0.2 eV too near the valence band on average and up to 0.75."}, "notes": ["Charges from +4 to −2 were calculated, in a supercell of 48 atoms whose images lie 10.3 Å apart. There, at one mean-value k-point, away from Γ, VASP relaxed 42 defect structures with PBEsol, and then, with r²SCAN, the best at each charge that the defect held. A relaxation stops, often at its first step in the second functional, once it is predicted to gain under 4 meV more in the first or 8 meV in the second, and that gain is counted. One that runs out of steps may have up to 50 meV left. The size correction (after Kumagai and Oba) uses a static permittivity of 14.9 to 16.4 by axis.", "Only the nearest neighbours are listed, so longer bonds may be left out.", "The remaining notes are on the crystal's structure and ground state.", "The gap in r²SCAN is typically 20 to 30% too narrow, by our tests."], "caution": "Some of these results are doubtful; see the notes after them.", "values": {"host_band_gap_eV": 3.31, "stable_charges": [1, 0, -1, -2], "transition_levels": [{"charges": "+1/0", "above_valence_band_eV": 2.13, "below_conduction_band_eV": 1.18}, {"charges": "0/-1", "above_valence_band_eV": 2.24, "below_conduction_band_eV": 1.07}, {"charges": "-1/-2", "above_valence_band_eV": 3.28, "below_conduction_band_eV": 0.03}]}, "structure": {"cell": {"a": 10.277, "c": 6.118}, "sites": [["La", "6c", 0.1377, 0.3752, 0], ["Zn", "2a", 0, 0, 0.0635], ["Al", "2b", "1/3", "2/3", 0.4189], ["S", "2b", "1/3", "2/3", 0.7827], ["S", "6c", 0.0927, 0.2486, 0.5334], ["S", "6c", 0.1037, 0.5831, 0.2723]], "relaxed_in": "r²SCAN", "starting_structure": "a calculated one from the Materials Project"}, "ground_state": {"method": "r²SCAN", "program": "our DFT code", "energy_above_hull_meV_per_atom": 7, "magnetic_order": "none"}, "notes_on_the_results": {"notes": ["VASP then ran HSE06 on seven of the defect's structures and on the perfect cell, with the atoms held. Those are the states that were stable in r²SCAN or might become so, with any other spin that lay lowest in PBEsol but that neither of the two could hold, and the hybrid hasn't tested any other charge. The valence-band top is the perfect cell's highest level, moved by r²SCAN's step from its k-point to the true top, and the gap of 3.3 eV is HSE06's by our DFT code.", "As the Fermi level rises through the gap, the defect's charge goes from +1 to 0, then −1, then −2. (+1/0) lies 2.13 eV above the valence-band top and 1.18 eV below the conduction-band bottom. (0/−1) lies 2.24 eV above the valence-band top and 1.07 eV below the conduction-band bottom. (−1/−2) lies 3.28 eV above the valence-band top and 0.03 eV below the conduction-band bottom.", "Counting from the valence-band top, the study from r²SCAN's energies, in the same gap, has (+1/−1) at 2.16 eV; (−1/−2) at 3.03 eV.", "At a charge of +1, with three unpaired electrons and 93% of the atoms' spin on one Cr, it has 6 S at 2.42 to 2.50 Å, where Zn had 3 S at 2.24 Å, and lies 1.4 Å off the site, and 3 Zn atoms have moved 1.2 to 1.3 Å off their sites. At a charge of 0, with four unpaired electrons and 96% of the atoms' spin on one Cr, it has 4 S at 2.38 to 2.57 Å and 1 Zn at 2.75 Å, where Zn had 3 S at 2.24 Å, and lies 0.9 Å off the site. At a charge of −1, with five unpaired electrons and 91% of the atoms' spin on one Cr, it has 3 S at 2.36 Å, where Zn had 3 S at 2.24 Å. At a charge of −2, with four unpaired electrons and 86% of the atoms' spin on one Cr, it has 3 S at 2.34 Å and 2 Zn at 2.54 to 2.73 Å, where Zn had 3 S at 2.24 Å.", "In HSE06 some of the charge is in a band at a charge of +4, so that state is left out.", "At a charge of +2 at least one starting structure didn't settle, or rearranged the whole cell, and is left out. Where Cr has a partly filled d or f shell, its levels are less sure, since its structures and spins come from semilocal functionals, and a hybrid too can misplace such a shell. Much of the conduction-band bottom lies on La, whose 4f levels r²SCAN misplaces, so the defect's levels are less sure than usual. That near the conduction-band bottom, and at so high a charge, (−1/−2) may not lie in the gap at all, given the error of the correction for the cell's size.", "The charge 0 is stable by only 0.06 eV, which is within this method's error, so it may not be stable at all. In the study in r²SCAN, the last electron at a charge of −2 is bound hardly more deeply, if at all, than one that traps itself in the perfect crystal, which gains 0.34 eV with its self-interaction avoided. So it may belong or pass to the host, and that charge may not be stable. HSE06 often makes so wide a gap too narrow, by a few tenths of an eV or, in the widest, by over 2 eV, so levels may lie further from one edge or both than is given, and one just inside the true gap may be missed.", "The remaining notes are on the crystal's structure and ground state.", "The crystal's relaxation moved far from the starting structure."]}, "run_times": {"this_property": ["Our DFT code, r²SCAN single point (24 atoms, 36 k-points): 20 s on 4 vCPUs (AMD EPYC).", "Our DFT code, HSE06 single point with band energies (24 atoms, 36 k-points, bands at 4 k-points): 4.5 min on 32 vCPUs (AMD EPYC).", "Our DFT code, r²SCAN single point with band energies (24 atoms, 45 k-points, bands at 4 k-points): 27 s on 4 vCPUs (AMD EPYC).", "Our DFT code, r²SCAN DFPT Γ-point phonons, permittivity and Born charges with their ground state (24 atoms, 45 k-points, further k-points of its own for the field's response): 2.3 min on 16 vCPUs (AMD EPYC).", "pydefect, finite-size charge corrections, 48 runs: 2 to 4 s each on 4 vCPUs, summing to 2.2 min.", "Its runs, timed or not, include those on the perfect crystal, and the semilocal search for the defect's structures."]}}